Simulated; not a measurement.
{"formula": "K3Ag3As2", "space_group": "R-3m", "property": "point defect", "of": {"defect": "Se on As's site"}, "method": {"name": "HSE06 supercell at one k-point, with the atoms held where r²SCAN+rVV10 left them after a search in PBEsol, and corrected for its size", "program": "VASP 6.6.1, with our DFT code for the band gap and the permittivities, and pydefect 0.10.1 for the correction"}, "notes": ["Charges from +1 to −1 were calculated, in a supercell of 48 atoms whose images lie 11.5 Å apart. There, at one mean-value k-point, away from Γ, VASP relaxed eleven defect structures with PBEsol, and then, with r²SCAN+rVV10, the best at each charge that the defect held. A relaxation stops, often at its first step in the second functional, once it is predicted to gain under 4 meV more in the first or 8 meV in the second, and that gain is counted. One that runs out of steps may have up to 50 meV left. The size correction (after Kumagai and Oba) uses a static permittivity of 11.6 to 11.9 by axis.", "Only the nearest neighbours are listed, so longer bonds may be left out.", "The remaining notes are on the crystal's structure and ground state.", "The gap in r²SCAN+rVV10 is typically 20 to 30% too narrow, by our tests."], "caution": "Some of these results are doubtful; see the notes after them.", "structure": {"cell": {"a": 5.909, "c": 21.313}, "sites": [["K", "3a", 0, 0, 0], ["K", "6c", 0, 0, 0.4089], ["Ag", "9d", 0.5, 0, 0.5], ["As", "6c", 0, 0, 0.2557]], "relaxed_in": "r²SCAN+rVV10", "starting_structure": "a measured one from the Crystallography Open Database"}, "values": {"host_band_gap_eV": 1.64, "stable_charges": [1, 0], "further_charges_may_be_stable": true, "transition_levels": [{"charges": "+1/0", "above_valence_band_eV": null, "below_conduction_band_eV": null}]}, "ground_state": {"method": "r²SCAN+rVV10", "program": "our DFT code", "energy_above_hull_meV_per_atom": 0, "magnetic_order": "none"}, "notes_on_the_results": {"notes": ["VASP then ran HSE06 on three of the defect's structures and on the perfect cell, with the atoms held. Those are the states that were stable in r²SCAN or might become so, and the hybrid hasn't tested any other charge. The valence-band top is the perfect cell's highest level, moved by r²SCAN's step from its k-point to the true top, and the gap of 1.6 eV is HSE06's by our DFT code.", "As the Fermi level rises through the gap, the defect's charge goes from +1 to 0. (+1/0) isn't settled: at a charge of 0, the search for a trapped electron found only one that has at most a quarter of its orbital on any one atom, and whose depth this method can't give. It isn't known whether the defect can turn negative.", "Counting from the valence-band top, the study from r²SCAN+rVV10's energies, in the same gap, has (+1/0) not settled.", "At a charge of +1, it has 3 Ag at 2.59 Å and 4 K at 3.28 to 3.43 Å, where As had 3 Ag at 2.55 Å and 4 K at 3.27 to 3.41 Å.", "These further numbers aren't settled. By HSE06's own states, at +1, 0 and −1, (+1/0) lies 0.24 eV inside the conduction band."], "on_the_method": {"known_error": "Twenty donors' levels were 0.13 eV from measured ones on average, but the eight deeper than 0.1 eV were 0.3 off and the worst 1.2."}}, "run_times": {"this_property": ["Our DFT code, r²SCAN single point, 2 runs (8 atoms): 6 s (50 k-points) and 6 s (196 k-points) on 4 vCPUs (AMD EPYC).", "Our DFT code, r²SCAN single point with band energies, 2 runs (8 atoms, 50 k-points): 4 s (bands at 12 k-points) and 7 s (bands at 48 k-points) on 4 vCPUs (AMD EPYC).", "Our DFT code, HSE06 single point with band energies (8 atoms, 108 k-points, bands at 2 k-points): 78 s on 16 vCPUs (AMD EPYC).", "Our DFT code, r²SCAN single point with band energies (8 atoms, 108 k-points, bands at 4 k-points): 8 s on 4 vCPUs (AMD EPYC).", "Our DFT code, r²SCAN DFPT Γ-point phonons, permittivity and Born charges with their ground state (8 atoms, 128 k-points, further k-points of its own for the field's response): 62 s on 16 vCPUs (AMD EPYC).", "pydefect, finite-size charge corrections, 15 runs: 2 to 3 s each on 4 vCPUs, summing to 33 s.", "Its runs, timed or not, include those on the perfect crystal, and the semilocal search for the defect's structures."]}}